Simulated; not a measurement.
{"formula": "Pb5Zr4TiO15", "space_group": "P1", "property": "refractive index and optical absorption", "method": {"name": "r²SCAN by independent particles, moved to HSE06's gap, without excitons, local fields, phonons or spin–orbit coupling", "program": "dft", "known_error": "In our tests on 54 crystals with direct gaps over 1.2 eV, it missed the refractive index measured below the gap by 3% on average, while Abbe numbers were about a quarter too high, and absorption near the edge was often only half the measured."}, "notes": ["If p, d or f levels of Pb form a band edge, spin–orbit coupling mixes them, which can brighten a weak or forbidden transition, though not one that parity forbids, and can shrink the spread between polarisations.", "The onsets share the error of HSE06's gap. In our tests on 25 oxides of early transition metals to which it gave 2 to 4 eV, HSE06 missed the measured gap, mostly an edge of absorption, by 0.4 eV on average, and was usually too wide.", "Coordinates of k are in the reciprocal axes of the conventional cell.", "The remaining notes are on the crystal's structure and ground state.", "In a wide-gap oxide of Ti, V, Nb, Ta, Mo or W, the gap in r²SCAN is typically 0 to 15% below the measured edge of absorption, by our tests."], "caution": "Some of these results are doubtful; see the notes after them.", "structure": {"cell": {"a": 5.825, "b": 5.89, "c": 24.029, "alpha": 83.4, "beta": 90.34, "gamma": 59.96}, "sites": [["Pb", "1a", 0, 0, 0], ["Pb", "1a", 0.0568, 0.8181, 0.2904], ["Pb", "1a", 0.1704, 0.603, 0.5921], ["Pb", "1a", 0.2829, 0.4014, 0.898], ["Pb", "1a", 0.3825, 0.2033, 0.1925], ["Pb", "1a", 0.4654, 0.0055, 0.4911], ["Pb", "1a", 0.5763, 0.8034, 0.795], ["Pb", "1a", 0.6695, 0.6128, 0.0954], ["Pb", "1a", 0.7619, 0.404, 0.3856], ["Pb", "1a", 0.8738, 0.2029, 0.6939], ["Zr", "1a", 0.0475, 0.8492, 0.1472], ["Zr", "1a", 0.146, 0.6434, 0.4446], ["Zr", "1a", 0.252, 0.4439, 0.7493], ["Zr", "1a", 0.4387, 0.0493, 0.3431], ["Zr", "1a", 0.5507, 0.8425, 0.6476], ["Zr", "1a", 0.6589, 0.6446, 0.9517], ["Zr", "1a", 0.8461, 0.2439, 0.5459], ["Zr", "1a", 0.9531, 0.0431, 0.8506], ["Ti", "1a", 0.3514, 0.2534, 0.0488], ["Ti", "1a", 0.7457, 0.4535, 0.2441], ["O", "1a", 0.0075, 0.3999, 0.0098], ["O", "1a", 0.0494, 0.4025, 0.5046], ["O", "1a", 0.0565, 0.9001, 0.5018], ["O", "1a", 0.0794, 0.7062, 0.805], ["O", "1a", 0.1003, 0.2053, 0.2906], ["O", "1a", 0.1144, 0.1938, 0.7932], ["O", "1a", 0.1838, 0.0029, 0.6066], ["O", "1a", 0.2332, 0.0059, 0.1021], ["O", "1a", 0.236, 0.4917, 0.1025], ["O", "1a", 0.2819, 0.2985, 0.4009], ["O", "1a", 0.3147, 0.7889, 0.3877], ["O", "1a", 0.3374, 0.7839, 0.8954], ["O", "1a", 0.4074, 0.5973, 0.2025], ["O", "1a", 0.4556, 0.6014, 0.708], ["O", "1a", 0.4641, 0.0968, 0.7056], ["O", "1a", 0.4781, 0.9216, 0.0047], ["O", "1a", 0.5013, 0.4023, 0.0004], ["O", "1a", 0.5312, 0.3875, 0.4886], ["O", "1a", 0.5855, 0.2047, 0.8101], ["O", "1a", 0.6295, 0.2122, 0.2991], ["O", "1a", 0.6346, 0.6964, 0.2961], ["O", "1a", 0.6763, 0.5018, 0.603], ["O", "1a", 0.712, 0.9907, 0.5895], ["O", "1a", 0.707, 1.0014, 0.0952], ["O", "1a", 0.7881, 0.8005, 0.3994], ["O", "1a", 0.8536, 0.7967, 0.9083], ["O", "1a", 0.8512, 0.2954, 0.9095], ["O", "1a", 0.8807, 0.1157, 0.2015], ["O", "1a", 0.9049, 0.5947, 0.1955], ["O", "1a", 0.9396, 0.5856, 0.6906]], "relaxed_in": "r²SCAN", "starting_structure": "a calculated one from the Materials Project"}, "values": {"refractive_index_at_long_wavelengths": 2.33, "electronic_permittivity": 5.41, "refractive_index_at_589_nm": 2.41, "refractive_index_at_589_nm_by_polarisation": {"at 28° from b": 2.37, "at 44° from a": 2.42, "at 44° from c": 2.43}, "birefringence_at_long_wavelengths": 0.046, "birefringence_at_589_nm": 0.055, "abbe_number": 22, "onset_of_direct_absorption_at_1_per_μm_eV": 4.1, "onset_above_band_gap_eV": 0.18, "onset_of_direct_absorption_at_10_per_μm_eV": 4.5, "direct_absorption_at_589_nm_per_μm": 0, "efficiency_of_an_ideal_solar_cell_0.5_μm_thick_by_direct_absorption_percent": 0.0}, "ground_state": {"method": "r²SCAN", "program": "dft", "energy_above_hull_meV_per_atom": 35, "magnetic_order": "none"}, "notes_on_the_results": {"notes": ["Every transition is moved up by 0.74 eV, which makes the least direct gap 4.00 eV, as in HSE06. The band gap in HSE06 is 3.92 eV, and without phonons nothing is absorbed between the two. The calculated cell is nearly 10 copies of a smaller one, whose bands it folds together, so the least direct gap here may be an indirect gap of that smaller cell.", "The transition across r²SCAN's least direct gap, at the zone-boundary point k = (0, 0.5, 0) in this cell's folded zone, is weak: its Kane energy 2|p|²/m is 0.73 eV, as a mean over polarisations. The first transition at that point whose mean Kane energy is 1 eV or more lies 0.28 eV higher.", "Some polarisation reaches 1 per μm at 4.01 eV, and at 4.20 eV all of them do, a spread of 0.20 eV. The first polarisation lies at 45° from b and the last at 17° from b, 60° apart. In between, the strongest absorption falls back to 1.8 per μm, at 4.12 eV.", "Up to 11 eV, the mean ε₂, smoothed by 0.1 eV, has a peak of 10 at 6.5 eV.", "Spin–orbit coupling, which is left out, narrows the band gap by 0.23 eV, and may move the onsets by as much."]}, "run_times": {"this_property": ["HSE06 single point with band energies (50 atoms, 16 k-points, bands at 5 k-points): 95 s on 32 vCPUs (AMD EPYC).", "r²SCAN single point with independent-particle optics (50 atoms, 30 k-points, 420 bands, k·p interpolation between the k-points): 2.7 min on 16 vCPUs (AMD EPYC).", "r²SCAN single point with independent-particle optics (50 atoms, 30 k-points, 1 k-point for the optics, 128 empty bands): 94 s on 16 vCPUs (AMD EPYC).", "Together these used 2.0 vCPU-hours."]}}